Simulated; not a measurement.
{"formula": "La2Pt3ZnSi4", "space_group": "P-4m2", "property": "electric field gradients and quadrupole couplings", "method": {"name": "r²SCAN", "program": "dft", "known_error": "These runs use's own PAW data, which differ from the ground state's."}, "notes": ["The gradients are for atoms at rest. Vzz is the tensor's principal value of largest size. A coupling is the size of eQVzz/h, for the isotope's tabulated quadrupole moment Q (Stone, IAEA, INDC(NDS)-0833, 2021). A site's number counts its element's sites in the structure's order.", "Spin–orbit coupling is left out, which can move the gradients at and beside Pt. In our tests it moved some heavy elements' by next to nothing, and Bi's in Bi₂Se₃ by over half."], "caution": "Some of these results are doubtful; see the notes after them.", "structure": {"cell": {"a": 4.271, "c": 10.035}, "sites": [["La", "2g", 0, 0.5, 0.2533], ["Pt", "1a", 0, 0, 0], ["Pt", "2g", 0, 0.5, 0.6182], ["Zn", "1b", 0.5, 0.5, 0], ["Si", "1c", 0.5, 0.5, 0.5], ["Si", "1d", 0, 0, 0.5], ["Si", "2g", 0, 0.5, 0.8643]], "relaxed_in": "r²SCAN", "starting_structure": "a calculated one from the Alexandria database"}, "values": {"sites": {"La": {"Vzz_1e21_V_per_m2": 5.01, "asymmetry": 0.71, "isotope": "139La", "quadrupole_coupling_size_MHz": 25.0, "highest_NQR_line_MHz": 5.06}, "Pt1": {"Vzz_1e21_V_per_m2": -14.3, "asymmetry": 0.0, "Vzz_axis": "along c"}, "Pt2": {"Vzz_1e21_V_per_m2": -1.54, "asymmetry": 0.91, "Vzz_axis": "along c (towards a neighbouring Si)"}, "Zn": {"Vzz_1e21_V_per_m2": -3.88, "asymmetry": 0.0, "isotope": "67Zn", "quadrupole_coupling_size_MHz": 11.4, "highest_NQR_line_MHz": 3.43}, "Si1": {"Vzz_1e21_V_per_m2": -2.9, "asymmetry": 0.0}, "Si2": {"Vzz_1e21_V_per_m2": -2.82, "asymmetry": 0.0}, "Si3": {"Vzz_1e21_V_per_m2": -0.54, "asymmetry": 0.55}}}, "ground_state": {"method": "r²SCAN", "program": "dft", "energy_above_hull_meV_per_atom": 0, "magnetic_order": "none"}, "notes_on_the_results": {"notes": ["By Löwdin's projections in the DFT code, Pt1's d orbitals hold 9.02 electrons, and dxy + dx²−y² − (dxz + dyz)/2 − dz² is +0.05, with z along the axis of Vzz; Pt2's d orbitals hold 8.90 electrons, and dxy + dx²−y² − (dxz + dyz)/2 − dz² is −0.05, with z along the axis of Vzz. These counts move charge from anions to cations, so they compare only between sites with like neighbours, and to about 0.03 electron. A positive imbalance makes Vzz more positive, but uneven p orbitals, which aren't counted, often outweigh it.", "The gradient at Pt1 and Pt2 is what is left of large parts that cancel.", "At La, Zn, Si1, Si2 and Si3, a coarser mesh of k-points may change the gradient by up to a quarter, or by 0.04 × 10²¹ V/m² where it is small.", "We haven't compared a gradient at Pt1 and Pt2 with measurement, so the known error doesn't cover it.", "Where the asymmetry is near 1, Vzz's sign and axis say little."]}, "run_times": {"this_property": ["r²SCAN single point with electric field gradients (10 atoms, 2,250 k-points): 2.6 min on 4 vCPUs (Intel Xeon).", "r²SCAN single point with electric field gradients on a coarser k-mesh as a check (10 atoms, 1,024 k-points): 37 s on 4 vCPUs (Intel Xeon).", "r²SCAN single point (10 atoms, 486 k-points): 42 s on 4 vCPUs (AMD EPYC).", "Together these used 16 vCPU-minutes."]}}